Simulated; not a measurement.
{"formula": "C4H9B5La2O15", "space_group": "Cc", "property": "effective masses", "method": {"name": "r²SCAN+rVV10 without spin–orbit coupling or phonons, as the bare bands' conductivity masses, averaged over each edge's carriers at 300 K", "program": "The DFT code and BoltzTraP2 26.3.1"}, "notes": ["A carrier's mass is the harmonic mean over directions.", "The distance to the next band is the least at one k-point, among the states within 0.1 eV of the edge.", "A density-of-states mass gives the effective density of states at 300 K, and can lie under the conductivity mass where a band isn't parabolic.", "Values are capped at 50 mₑ. A heavier mass is only rough, and the interpolation's noise can make it far too light.", "Coordinates of k are in the reciprocal axes of the conventional cell.", "The remaining notes are on the crystal's structure and ground state.", "The gap in r²SCAN+rVV10 is typically 20 to 30% too narrow, by our tests."], "caution": "Some of these results are doubtful; see the notes after them.", "structure": {"cell": {"a": 10.65, "b": 19.96, "c": 6.47, "beta": 90.55}, "sites": [["La", "4a", 0.0101, 0.0686, 0.0017], ["La", "4a", 0.2372, 0.2667, 0.3321], ["H", "4a", 0.0862, 0.4212, 0.0931], ["H", "4a", 0.148, 0.5009, 0.0214], ["H", "4a", 0.2036, 0.4273, 0.9012], ["H", "4a", 0.2785, 0.051, 0.4773], ["H", "4a", 0.3127, 0.0629, 0.7031], ["H", "4a", 0.3915, 0.1493, 0.5212], ["H", "4a", 0.4648, 0.1692, 1.0671], ["H", "4a", 0.4724, 0.0901, 0.9344], ["H", "4a", 0.4629, 0.0932, 0.2074], ["B", "4a", -0.0004, 0.2584, 0.037], ["B", "4a", 0.0057, 0.1938, 0.6954], ["B", "4a", 0.0297, 0.0966, 0.4577], ["B", "4a", 0.1783, 0.2725, 0.8004], ["B", "4a", 0.4112, 0.2999, 0.8469], ["C", "4a", 0.17, 0.4482, 0.0471], ["C", "4a", 0.2741, 0.4419, 0.2029], ["C", "4a", 0.292, 0.1145, 0.0538], ["C", "4a", 0.4327, 0.1175, 0.0638], ["O", "4a", 0.0032, 0.2458, 0.2559], ["O", "4a", 0.0462, 0.1241, 0.6523], ["O", "4a", 0.0818, 0.0392, 0.3931], ["O", "4a", 0.1129, 0.238, 0.6511], ["O", "4a", 0.1282, 0.2849, 0.9892], ["O", "4a", 0.2419, 0.0684, 0.9475], ["O", "4a", 0.2238, 0.1557, 0.1513], ["O", "4a", 0.2722, 0.3957, 0.3379], ["O", "4a", 0.2912, 0.295, 0.7355], ["O", "4a", 0.3465, 0.068, 0.5637], ["O", "4a", 0.3649, 0.483, 0.1984], ["O", "4a", 0.3983, 0.2875, 0.0673], ["O", "4a", 0.4019, 0.1954, 0.4681], ["O", "4a", 0.4541, 0.3697, 0.817], ["O", "4a", 0.4741, 0.3033, 0.4142]], "relaxed_in": "r²SCAN+rVV10", "starting_structure": "a calculated one from the Materials Project"}, "values": {"electron_mass_mₑ": 14, "electron_masses_by_direction_mₑ": {"along c": 4.6, "along a": "over 50", "along b": "over 50"}, "electron_density_of_states_mass_mₑ": 15, "effective_density_of_conduction_states_at_300_K_per_cm3": 1.5e+21, "conduction_bottom_at": "near k = (0.07, 0.33, 0.43)", "distance_to_the_next_conduction_band_eV": 0.0, "hole_mass_mₑ": 15, "hole_masses_by_direction_mₑ": {"at 19° from the normal to the ab plane": 9.9, "at 19° from a": 17, "along b": 26}, "hole_density_of_states_mass_mₑ": 8.5, "effective_density_of_valence_states_at_300_K_per_cm3": 6.2e+20, "valence_top_at": "Γ", "distance_to_the_next_valence_band_eV": 0.0}, "ground_state": {"method": "r²SCAN+rVV10", "program": "dft", "energy_above_hull_meV_per_atom": 41, "magnetic_order": "none"}, "notes_on_the_results": {"notes": ["Electrons, whose edge lies at a point near k = (0.07, 0.33, 0.43): 4.64 mₑ along c, 250 along a and 3800 along b, with a harmonic mean of 13.7. Their density-of-states mass, with all bands and valleys, is 15.4 mₑ. At the edge's own wavevector, the next band lies 0.02 eV higher. Among the states within 0.1 eV of the edge, that vertical distance falls to zero.", "HSE06 puts the conduction bottom at zone-boundary point k = (0, 1, 0.5), so the electrons' masses may differ from these."], "on_the_method": {"known_error": "We have no test on bands as narrow as its electrons' and holes', whose masses depend strongly on the functional, and whose real carriers often hop as small polarons."}}, "run_times": {"this_property": ["r²SCAN+rVV10 single point with band energies, 6 runs (70 atoms, 16 k-points): from 33 s (bands at 2 k-points) to 5.0 min (bands at 320 k-points) on 16 vCPUs, summing to 13 min.", "BoltzTraP2, band interpolation and Boltzmann transport (70 atoms, 27 bands, 257 irreducible k-points): 11 s on 4 vCPUs (AMD EPYC).", "Together these used 3.5 vCPU-hours."]}}